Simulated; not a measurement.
{"material": "Hf0.5Zr0.5O2 with Y on 18.8% of the cation sites and compensating vacancies on 4.69% of the O sites, stress-free", "series": ["Hf0.5Zr0.5O2 with 6 X on cation sites and 3 anion vacancies, in a cell of 32 formula units, stress-free: the element X changes", "Hf0.5Zr0.5O2 with 2n Y on cation sites and n anion vacancies, in a cell of 32 formula units, stress-free: the number n changes", "Fluorite oxides with 6 Y on cation sites and 3 anion vacancies, in a cell of 32 formula units, stress-free: the host changes"], "method": "Plane-wave PAW DFT in our DFT code, with static nuclei, in a neutral periodic cell of 32 formula units, Hf13Zr13Y6O61. Structures were searched with the learned potential PET-MAD, which also proposed the steps, and relaxed on r²SCAN+rVV10's forces at the k-point (¼, ¼, ¼). Values in r²SCAN, PBEsol and LDA are each relaxed again in that functional, on its own lattice, and HSE06's are single points on the r²SCAN+rVV10 structures. Energies, gaps and charges are taken on four k-points that include Γ, after a search for lower electronic states, which also tries spin in the main method, and in the others if the gap is narrow. A gap is between the last filled and the first empty level there, a defect's included. The smooth cutoff is centred at 570 eV, or 510 eV in HSE06. The cell's edges are free and its angles held. The polar phase's long axis is a, its polar and spacer layers alternate along b, and its polar axis is c. Space groups are those of the pure oxides. The starting state was tested for a plateau by relaxing its atoms further, towards 0.001 eV/Å, and then its cell if they moved, and any fall of over 0.5 meV per formula unit was kept. The reversed states and any minimum on a route weren't tested so. The cations are in one fixed quasi-random arrangement. Coordinations are Hoppe's effective ones, with their weighted bond lengths. The dopants' and vacancies' sites aren't searched again in the reversed state, so it can differ in energy. Uniform reversal is a climbing elastic band on which the rows of anions along c are held in step, as is the ions' net shift along a and b. The atoms are otherwise free. A barrier is its top over the starting state. That top wasn't tested for a second unstable direction, so a lower way may lie beside it. The polarisation is half the charge that a reversal moves along c, by Berry phases. Those phases, and the images' and the reversed state's energies, are at (¼, ¼, ¼). The steepest slope is the field along c at which the band's own path would run downhill throughout. Nothing is relaxed in a field, so it only estimates the intrinsic coercive field. Real films switch by nuclei and moving walls, at lower fields.", "known_errors": ["The checks against measurements give mean differences, for r²SCAN+rVV10 unless another method is named. Our marks were set beforehand. A value's is in brackets, and changes between compositions or stresses have to be within 50% of their size, with 80% going the right way.", "The polarisation by the tetragonal route, against spontaneous ones inferred from Y-doped HfO2 films: 12% off on 3 values (mark 20%). This met our marks.", "That polarisation, against √3 times the remanent one of (111) HfO2 films with Ce, Y or Zr: 2.1 times as large on 5 values (mark 20%); the changes are 46% off; 2 of 2 go the right way. This missed our marks. A remanent value counts only the part of a film that is polar and switches.", "The steepest slope of a uniform reversal's energy against its polarisation, on the route where it's least, against the coercive fields along c of (111) HfO2 films with Ce, Y or Zr: 7.7 times as large on 5 values (mark 50%). This missed our marks. Films switch by nuclei and moving walls.", "Barriers have no measured values. Other dopants weren't checked, nor the effects of vacancies or strain.", "VASP's r²SCAN+rVV10 differs by 4% on 22 barriers (of 74 meV per formula unit on average).", "In undoped crystals, on 24 barriers (of 106 meV per formula unit on average), the differences from the RPA are 5% for r²SCAN+rVV10, 7% for r²SCAN, 5% for PBEsol, 9% for LDA and 12% for HSE06.", "The free path is searched twice, the second time harder, and the lower sound one is kept. ", "Our DFT code warns that the Berry phases' mesh is coarse, but 2×2×4 k-points changed 15 polarisations by 0.3% at most.", "Another quasi-random arrangement of the dopants changed 48 uniform barriers by 11% on average, and 37 meV per formula unit at most."], "doubts": ["Some of these results are doubtful; see the notes after them."], "starting_state": {"r²SCAN+rVV10": {"a_b_c_A": [5.241, 5.123, 5.127], "volume_per_cation_site_A3": 34.41, "by_element": {"Y": {"coordination": 6.6, "bond_A": 2.275, "bader_charge_e": 2.24}, "Hf": {"coordination": 6.4, "bond_A": 2.122, "bader_charge_e": 2.71}, "Zr": {"coordination": 6.5, "bond_A": 2.142, "bader_charge_e": 2.68}, "O": {"coordination": 3.4, "bond_A": 2.151, "bader_charge_e": -1.37}}, "mean_anion_shifts_from_fluorite_A": {"tetragonal_along_a": 0.27, "polar_along_c": 0.205, "antipolar_along_c": 0.197}}, "gap_eV": {"r²SCAN+rVV10": 4.24, "HSE06": 5.35}}, "uniform_reversal": {"by the tetragonal structure": {"motion": "The threefold oxygens go back through their fluorite sites, and the same layers end polar.", "no_band_to_a_reversed_state": "In r²SCAN+rVV10 the reversed state distorted past our own limits for counting it as that phase, or changed its variant. It ended 0.35 Å rms from the pure polar phase, with 6 atoms over 0.7 Å from its sites, and 37% of the way to the antipolar phase.", "r²SCAN+rVV10": {"tetragonal_minimum": "a distorted one, in which only 43% of the Hf and Zr that could have eight bonds keep them", "anions'_mean_travel_against_the_cations_A": 0.24, "effective_charge_of_an_anion_over_that_travel_e": -2.0, "images": {"charge_switched_uC_per_cm2": [0.0, 5.5, 11.2, 20.0, 28.7, 36.6, 42.5], "energy_meV_per_formula_unit": [0.0, 2.6, 4.4, -2.2, -18.1, -37.2, -45.5], "largest_force_left_eV_per_A": 0.03}}, "top": {"r²SCAN+rVV10": {"a_b_c_A": [5.227, 5.127, 5.131], "volume_per_cation_site_A3": 34.37, "by_element": {"Y": {"coordination": 6.7, "bond_A": 2.282, "bader_charge_e": 2.25}, "Hf": {"coordination": 6.3, "bond_A": 2.12, "bader_charge_e": 2.72}, "Zr": {"coordination": 6.4, "bond_A": 2.14, "bader_charge_e": 2.69}, "O": {"coordination": 3.3, "bond_A": 2.152, "bader_charge_e": -1.37}}, "mean_anion_shifts_from_fluorite_A": {"tetragonal_along_a": 0.241, "polar_along_c": 0.138, "antipolar_along_c": 0.127}}, "gap_eV": {"r²SCAN+rVV10": 4.27, "HSE06": 5.36}}}, "with the layers changing roles": {"motion": "The spacer layers turn polar as the polar ones turn into spacers. Halfway is the Pbcn structure, or the tetragonal one where the antipolar shift vanishes.", "no_band_to_a_reversed_state": "In r²SCAN+rVV10 the reversed state relaxed to a structure nearer to the tetragonal phase. It ended 0.31 Å rms from the pure tetragonal phase, with 2 atoms over 0.7 Å from its sites, and 19% of the way to the antipolar phase."}, "across the cation planes": {"motion": "The threefold oxygens go on through a plane of cations, by the Pbcm structure. That moves charge the opposite way to the other two routes.", "no_band_to_a_reversed_state": "In r²SCAN+rVV10 the reversed state relaxed to a structure nearer to the tetragonal phase. It ended 0.36 Å rms from the pure tetragonal phase, with 7 atoms over 0.7 Å from its sites, and 46% of the way to the polar phase."}}, "notes_on_the_results": {"doubts": ["The cell that is listed as the polar phase is strongly distorted, and lies 25% of the way to the antipolar phase. The other energies count from it.", "Of two searches for the stress-free polar phase, before any neutral vacancy was added, the less distorted cell was kept, which lay 25% of the way to another phase or variant. The other, at 39%, was 24 meV per formula unit lower in r²SCAN+rVV10."]}, "run_times": ["tighter r²SCAN+rVV10 relaxations of the phases in our DFT code, 12 runs (93 atoms): 68 to 241 s each on 8 vCPUs (AMD EPYC, Intel Xeon).", "one route's r²SCAN+rVV10 relaxations and elastic bands in our DFT code, with starts and steps from PET-MAD, 3 runs (93 atoms): 269 to 988 s each on 4 vCPUs (AMD EPYC).", "r²SCAN+rVV10 single points in our DFT code, with a search for lower electronic states and Bader charges (93 atoms): 567 s on 16 vCPUs (AMD EPYC).", "the phases, bands and saddle relaxed again in r²SCAN, in our DFT code, with steps from PET-MAD (93 atoms): 222 s on 8 vCPUs (AMD EPYC).", "tighter r²SCAN relaxations of the phases in our DFT code (93 atoms): 238 s on 8 vCPUs (AMD EPYC).", "r²SCAN single points in our DFT code, with a search for lower electronic states (93 atoms): 153 s on 16 vCPUs (AMD EPYC).", "the phases, bands and saddle relaxed again in PBEsol, in our DFT code, with steps from PET-MAD (93 atoms): 152 s on 8 vCPUs (AMD EPYC).", "tighter PBEsol relaxations of the phases in our DFT code (93 atoms): 200 s on 8 vCPUs (AMD EPYC).", "PBEsol single points in our DFT code, with a search for lower electronic states (93 atoms): 44 s on 16 vCPUs (AMD EPYC).", "the phases, bands and saddle relaxed again in LDA, in our DFT code, with steps from PET-MAD (93 atoms): 264 s on 8 vCPUs (AMD EPYC).", "tighter LDA relaxations of the phases in our DFT code (93 atoms): 179 s on 8 vCPUs (AMD EPYC).", "LDA single points in our DFT code, with a search for lower electronic states (93 atoms): 48 s on 16 vCPUs (AMD EPYC).", "HSE06 single points in our DFT code, with a search for lower electronic states (93 atoms): 49 s on one H200.", "r²SCAN+rVV10 single points in our DFT code, with a search for lower electronic states and Berry phases (93 atoms): 268 s on 8 vCPUs (AMD EPYC).", "r²SCAN+rVV10 single points in our DFT code, with a search for lower electronic states, 2 runs (93 atoms): 150 to 200 s each on 8 vCPUs (AMD EPYC)."]}